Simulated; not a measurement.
{"pair": "As–Kr", "atomic_numbers": [33, 36], "series": ["Short-range repulsion between As and another atom", "Short-range repulsion between Kr and another atom"], "about": "The energy of two neutral atoms as they're pushed together, over that of the separate atoms in the same method. It sets how an ion scatters and slows in plasma etching, sputtering and implantation. Each value is that of the lowest electronic state found with the nuclei at rest. A real collision can be too fast to stay in that state, and can eject electrons, and in a solid the neighbours change the last few eV.", "method": "All-electron calculations in PySCF, spin-unrestricted, with scalar relativity (spin-free X2C), Gaussian nuclei, density fitting and no spin–orbit coupling. The basis is Dyall's uncontracted all-electron triple-zeta one, to which we added even-tempered diffuse functions, and d and f functions in its gaps. It has no counterpoise correction. Of the functionals, r²SCAN is the main one, and only ωB97M-V has a term for dispersion.", "search": "At each distance r²SCAN searched the spins and the numbers of filled σ, π, δ and φ orbitals, in the like double-zeta basis, with real orbitals and the symmetry C2v. It moved one electron at a time, tried the neighbouring distances' configurations and orbitals, and tried opposite spins on the two atoms. The other methods ranked up to twelve of its configurations within 2 eV of its lowest, in that basis. Its own lowest few and each of theirs were then run in the triple-zeta basis, where each method gives its lowest. They all start from r²SCAN's orbitals, so they can miss a state that it puts higher or lacks, as where Hartree–Fock would part the two spins further, or slide into another of the same symmetry. No solution's stability was tested, so one may be a saddle point, and too high. For each free atom, up to eight within 2 eV were run in every method. A d-block atom was also run from every high-spin filling of its s and d orbitals, and of their hybrids. Under about 100 eV, Hartree–Fock then made a like search of its own for the pair, and gives the lower of its two results. MP2 and CCSD(T) weren't run on that search's states.", "correlated_methods": "CCSD(T) is unrestricted MP2 in the triple-zeta basis, plus the difference between CCSD(T) and MP2 in the double-zeta one, without its highest empty orbitals. For the pair it's the lowest over the configurations that are lowest in r²SCAN, ωB97M-V or MP2. A run with an amplitude over 0.6 has broken down, and isn't counted, for the pair or for an atom. CCSD(T) also needs the same Hartree–Fock determinant in both bases. So under 100 eV it isn't given where a jump in the difference between their MP2 correlation energies suggests otherwise, as at about 0.2% of points. MP2 and CCSD(T) correlate the outer 33 of the 69 electrons, and are given only at distances where a gap still lies between those and the rest. In MP2 tests of four heavy pairs that freeze shallow shells, that raised the repulsion by up to 4% at 20 to 110 eV, and by up to 16% at a few eV.", "formulas": "ZBL, Kr–C and Molière aren't calculations of this pair. They're the general screened Coulomb formulas that simulators of sputtering and implantation use, with the last two on Firsov's screening length, as in SDTrimSP's manual (Mutzke et al., report IPP 2019-02).", "numerical_checks": "A sample of 89 pairs was searched again, about twice as widely. Atoms with open d shells are the hardest to search, and there is one such atom in 39 of those pairs, and two in 14. Of the sample's 1845 distances, the second search was over 0.05 eV lower at 5 (at worst by 0.08 eV, for Mg–La at 2.2 Å, or 4% of its energy of 2.11 eV), and the first at 4 (at worst by 0.12 eV, for Br–Zr at 2 Å, or 7.1% of its energy of -1.67 eV). At 24 test geometries of 12 pairs, a much finer grid, exact integrals on the same density, and dropping fewer nearly dependent functions each moved r²SCAN's repulsion by at most 0.004 eV, and at most 0.7%.", "lab_check": "This sort of pair hasn't been checked against measurements, which we have only for pairs of noble gases. Pairs of noble gases missed our check against 26 curves of 14 pairs, which were fitted to the scattering of fast beams between 1954 and 1974, and mostly come from one review (Leonas, Sov. Phys. Usp. 15, 266 (1973)). At the middles of those curves, from 0.4 to 78 eV, r²SCAN's closest approach is off by a mean 5.4% (the mark was 5%, the signed mean is +3.7% and the worst 13%), CCSD(T)'s by 5.4% and the ZBL formula's by 9.7%. In its changes between pairs, of a mean 0.61 Å, r²SCAN is off by 21% (the mark was a third), with the right sign in 219 of the 222 over 0.1 Å.", "free_atoms_in_r²SCAN": {"As": {"spin": 3, "highest_filled_level_eV": -6.31}, "Kr": {"spin": 0, "highest_filled_level_eV": -9.65}}, "energies_eV": [{"distance_Å": 0.3, "r²SCAN": 7704.2, "LDA": 7685.6, "PBE0": 7699.5, "ωB97M-V": 7704.7, "Hartree–Fock": 7710.7, "ZBL": 7789.8, "Kr–C": 7659.8, "Molière": 7988.7}, {"distance_Å": 0.35, "r²SCAN": 5169.4, "LDA": 5154.6, "PBE0": 5166.4, "ωB97M-V": 5170.6, "Hartree–Fock": 5176.6, "ZBL": 5254.7, "Kr–C": 5184.0, "Molière": 5635.3}, {"distance_Å": 0.4, "r²SCAN": 3616.0, "LDA": 3602.2, "PBE0": 3614.7, "ωB97M-V": 3618.1, "Hartree–Fock": 3629.6, "ZBL": 3666.4, "Kr–C": 3619.7, "Molière": 4103.2}, {"distance_Å": 0.45, "r²SCAN": 2578.5, "LDA": 2566.6, "PBE0": 2576.3, "ωB97M-V": 2579.5, "Hartree–Fock": 2586.2, "ZBL": 2628.6, "Kr–C": 2591.7, "Molière": 3056.3}, {"distance_Å": 0.5, "r²SCAN": 1891.3, "LDA": 1881.7, "PBE0": 1889.6, "ωB97M-V": 1892.5, "Hartree–Fock": 1897.0, "ZBL": 1926.7, "Kr–C": 1894.8, "Molière": 2315.1}, {"distance_Å": 0.6, "r²SCAN": 1078.5, "LDA": 1071.4, "PBE0": 1078.0, "ωB97M-V": 1080.0, "Hartree–Fock": 1085.2, "MP2": 1080.7, "CCSD(T)": 1081.4, "ZBL": 1090.5, "Kr–C": 1064.9, "Molière": 1376.3}, {"distance_Å": 0.7, "r²SCAN": 601.1, "LDA": 596.1, "PBE0": 600.8, "ωB97M-V": 602.1, "Hartree–Fock": 604.6, "MP2": 601.0, "CCSD(T)": 601.5, "ZBL": 650.3, "Kr–C": 630.6, "Molière": 845.2}, {"distance_Å": 0.8, "r²SCAN": 357.2, "LDA": 353.3, "PBE0": 357.2, "ωB97M-V": 358.2, "Hartree–Fock": 360.8, "MP2": 356.8, "CCSD(T)": 357.4, "ZBL": 403.2, "Kr–C": 388.2, "Molière": 530.8}, {"distance_Å": 0.9, "r²SCAN": 225.7, "LDA": 222.5, "PBE0": 225.8, "ωB97M-V": 226.6, "Hartree–Fock": 229.3, "MP2": 225.4, "CCSD(T)": 226.0, "ZBL": 257.6, "Kr–C": 246.1, "Molière": 338.8}, {"distance_Å": 1.0, "r²SCAN": 148.8, "LDA": 146.0, "PBE0": 148.9, "ωB97M-V": 149.6, "Hartree–Fock": 152.5, "MP2": 148.6, "CCSD(T)": 149.3, "ZBL": 168.8, "Kr–C": 159.5, "Molière": 219.0}, {"distance_Å": 1.1, "r²SCAN": 100.3, "LDA": 97.71, "PBE0": 100.4, "ωB97M-V": 100.9, "Hartree–Fock": 103.9, "MP2": 100.2, "CCSD(T)": 100.8, "ZBL": 112.9, "Kr–C": 105.1, "Molière": 143.0}, {"distance_Å": 1.2, "r²SCAN": 68.09, "LDA": 65.79, "PBE0": 68.15, "ωB97M-V": 68.56, "Hartree–Fock": 71.44, "MP2": 68.03, "CCSD(T)": 68.6, "ZBL": 76.99, "Kr–C": 70.22, "Molière": 94.15}, {"distance_Å": 1.3, "r²SCAN": 46.32, "LDA": 44.3, "PBE0": 46.35, "ωB97M-V": 46.69, "Hartree–Fock": 49.34, "MP2": 46.32, "CCSD(T)": 46.8, "ZBL": 53.39, "Kr–C": 47.37, "Molière": 62.43}, {"distance_Å": 1.4, "r²SCAN": 31.55, "LDA": 29.78, "PBE0": 31.56, "ωB97M-V": 31.83, "Hartree–Fock": 34.24, "MP2": 31.62, "CCSD(T)": 32.01, "ZBL": 37.61, "Kr–C": 32.22, "Molière": 41.64}, {"distance_Å": 1.5, "r²SCAN": 21.55, "LDA": 20.0, "PBE0": 21.55, "ωB97M-V": 21.77, "Hartree–Fock": 23.94, "MP2": 21.7, "CCSD(T)": 21.99, "ZBL": 26.87, "Kr–C": 22.06, "Molière": 27.91}, {"distance_Å": 1.6, "r²SCAN": 14.81, "LDA": 13.44, "PBE0": 14.8, "ωB97M-V": 14.98, "Hartree–Fock": 16.96, "MP2": 15.01, "CCSD(T)": 15.23, "ZBL": 19.46, "Kr–C": 15.19, "Molière": 18.8}, {"distance_Å": 1.8, "r²SCAN": 7.239, "LDA": 6.123, "PBE0": 7.216, "ωB97M-V": 7.319, "Hartree–Fock": 9.018, "MP2": 7.511, "CCSD(T)": 7.609, "ZBL": 10.56, "Kr–C": 7.296, "Molière": 8.622}, {"distance_Å": 2.0, "r²SCAN": 3.854, "LDA": 2.904, "PBE0": 3.822, "ωB97M-V": 3.864, "Hartree–Fock": 5.367, "MP2": 4.164, "CCSD(T)": 4.172, "ZBL": 5.962, "Kr–C": 3.553, "Molière": 4.004}, {"distance_Å": 2.2, "r²SCAN": 2.39, "LDA": 1.56, "PBE0": 2.347, "ωB97M-V": 2.332, "Hartree–Fock": 3.68, "MP2": 2.708, "CCSD(T)": 2.647, "ZBL": 3.474, "Kr–C": 1.748, "Molière": 1.878}, {"distance_Å": 2.4, "r²SCAN": 1.811, "LDA": 1.078, "PBE0": 1.758, "ωB97M-V": 1.687, "Hartree–Fock": 2.611, "MP2": 1.976, "CCSD(T)": 1.995, "ZBL": 2.074, "Kr–C": 0.868, "Molière": 0.888}, {"distance_Å": 2.6, "r²SCAN": 1.013, "LDA": 0.623, "PBE0": 1.011, "ωB97M-V": 1.078, "Hartree–Fock": 1.564, "MP2": 1.096, "CCSD(T)": 1.151, "ZBL": 1.262, "Kr–C": 0.434, "Molière": 0.423}, {"distance_Å": 2.8, "r²SCAN": 0.553, "LDA": 0.255, "PBE0": 0.549, "ωB97M-V": 0.578, "Hartree–Fock": 0.928, "MP2": 0.591, "CCSD(T)": 0.631, "ZBL": 0.779, "Kr–C": 0.218, "Molière": 0.203}, {"distance_Å": 3.0, "r²SCAN": 0.294, "LDA": 0.071, "PBE0": 0.292, "ωB97M-V": 0.297, "Hartree–Fock": 0.546, "MP2": 0.306, "CCSD(T)": 0.335, "ZBL": 0.486, "Kr–C": 0.11, "Molière": 0.098}, {"distance_Å": 3.25, "r²SCAN": 0.125, "LDA": -0.027, "PBE0": 0.127, "ωB97M-V": 0.117, "Hartree–Fock": 0.278, "MP2": 0.122, "CCSD(T)": 0.14, "ZBL": 0.273, "Kr–C": 0.047, "Molière": 0.039}, {"distance_Å": 3.5, "r²SCAN": 0.046, "LDA": -0.054, "PBE0": 0.051, "ωB97M-V": 0.037, "Hartree–Fock": 0.14, "MP2": 0.038, "CCSD(T)": 0.05, "ZBL": 0.155, "Kr–C": 0.02, "Molière": 0.016}, {"distance_Å": 3.75, "r²SCAN": 0.012, "LDA": -0.054, "PBE0": 0.017, "ωB97M-V": 0.004, "Hartree–Fock": 0.069, "MP2": 0.003, "CCSD(T)": 0.01, "ZBL": 0.089, "Kr–C": 0.009, "Molière": 0.007}], "closest_approach": {"about": "The turning point of a head-on collision with that energy in the centre-of-mass frame, by interpolating each method's energies.", "values": [{"energy_eV": 1, "distance_Å": {"r²SCAN": 2.604, "LDA": 2.433, "PBE0": 2.604, "ωB97M-V": 2.627, "Hartree–Fock": 2.771, "MP2": 2.631, "CCSD(T)": 2.648, "ZBL": 2.696, "Kr–C": 2.359, "Molière": 2.368}, "formulas'_errors_in_%_of_r²SCAN's_distance": {"ZBL": 3.5, "Kr–C": -9.4, "Molière": -9.1}, "of_the_methods_but_Hartree–Fock": {"spread_in_%_of_r²SCAN's_distance": 8.3, "against_ZBL": "all stop the atoms closer together"}}, {"energy_eV": 3, "distance_Å": {"r²SCAN": 2.095, "LDA": 1.99, "PBE0": 2.09, "ωB97M-V": 2.092, "Hartree–Fock": 2.324, "MP2": 2.146, "CCSD(T)": 2.136, "ZBL": 2.256, "Kr–C": 2.047, "Molière": 2.076}, "formulas'_errors_in_%_of_r²SCAN's_distance": {"ZBL": 7.7, "Kr–C": -2.3, "Molière": -0.9}, "of_the_methods_but_Hartree–Fock": {"spread_in_%_of_r²SCAN's_distance": 7.4, "against_ZBL": "all stop the atoms closer together"}}, {"energy_eV": 10, "distance_Å": {"r²SCAN": 1.707, "LDA": 1.674, "PBE0": 1.707, "ωB97M-V": 1.71, "Hartree–Fock": 1.765, "MP2": 1.714, "CCSD(T)": 1.718, "ZBL": 1.819, "Kr–C": 1.714, "Molière": 1.762}, "formulas'_errors_in_%_of_r²SCAN's_distance": {"ZBL": 6.5, "Kr–C": 0.4, "Molière": 3.2}, "of_the_methods_but_Hartree–Fock": {"spread_in_%_of_r²SCAN's_distance": 2.6, "against_ZBL": "all stop the atoms closer together"}}, {"energy_eV": 30, "distance_Å": {"r²SCAN": 1.413, "LDA": 1.398, "PBE0": 1.413, "ωB97M-V": 1.416, "Hartree–Fock": 1.437, "MP2": 1.414, "CCSD(T)": 1.417, "ZBL": 1.467, "Kr–C": 1.419, "Molière": 1.482}, "formulas'_errors_in_%_of_r²SCAN's_distance": {"ZBL": 3.8, "Kr–C": 0.4, "Molière": 4.9}, "of_the_methods_but_Hartree–Fock": {"spread_in_%_of_r²SCAN's_distance": 1.3, "against_ZBL": "all stop the atoms closer together"}}, {"energy_eV": 100, "distance_Å": {"r²SCAN": 1.101, "LDA": 1.094, "PBE0": 1.101, "ωB97M-V": 1.102, "Hartree–Fock": 1.11, "MP2": 1.1, "CCSD(T)": 1.102, "ZBL": 1.131, "Kr–C": 1.112, "Molière": 1.185}, "formulas'_errors_in_%_of_r²SCAN's_distance": {"ZBL": 2.8, "Kr–C": 1.1, "Molière": 7.7}, "of_the_methods_but_Hartree–Fock": {"spread_in_%_of_r²SCAN's_distance": 0.7, "against_ZBL": "all stop the atoms closer together"}}, {"energy_eV": 300, "distance_Å": {"r²SCAN": 0.837, "LDA": 0.834, "PBE0": 0.837, "ωB97M-V": 0.837, "Hartree–Fock": 0.839, "MP2": 0.836, "CCSD(T)": 0.837, "ZBL": 0.865, "Kr–C": 0.856, "Molière": 0.928}, "formulas'_errors_in_%_of_r²SCAN's_distance": {"ZBL": 3.4, "Kr–C": 2.3, "Molière": 10.9}, "of_the_methods_but_Hartree–Fock": {"spread_in_%_of_r²SCAN's_distance": 0.4, "against_ZBL": "all stop the atoms closer together"}}, {"energy_eV": 1000, "distance_Å": {"r²SCAN": 0.613, "LDA": 0.612, "PBE0": 0.613, "ωB97M-V": 0.613, "Hartree–Fock": 0.614, "MP2": 0.613, "CCSD(T)": 0.613, "ZBL": 0.616, "Kr–C": 0.612, "Molière": 0.665}, "formulas'_errors_in_%_of_r²SCAN's_distance": {"ZBL": 0.5, "Kr–C": -0.3, "Molière": 8.5}, "of_the_methods_but_Hartree–Fock": {"spread_in_%_of_r²SCAN's_distance": 0.2, "against_ZBL": "all stop the atoms closer together"}}, {"energy_eV": 3000, "distance_Å": {"r²SCAN": 0.4272, "LDA": 0.4265, "PBE0": 0.4271, "ωB97M-V": 0.4272, "Hartree–Fock": 0.4277, "ZBL": 0.4297, "Kr–C": 0.4277, "Molière": 0.4533}, "formulas'_errors_in_%_of_r²SCAN's_distance": {"ZBL": 0.6, "Kr–C": 0.1, "Molière": 6.1}, "of_the_methods_but_Hartree–Fock": {"spread_in_%_of_r²SCAN's_distance": 0.2, "against_ZBL": "all stop the atoms closer together"}}]}, "momentum_transfer_cross_section": {"about": "The classical scattering integral of 1 − cos θ over the impact area, at that energy in the centre-of-mass frame, by our own quadrature. A calculated curve counts only where it's positive, so the pair's attraction is left out. The nuclear stopping is the energy that the moving atom loses to one at rest, integrated over the impact area, and so is that area times half its loss in a head-on collision. It's for the elements' mean masses, and leaves out electronic stopping.", "values": [{"energy_eV": 100, "area_Å²": {"r²SCAN": 4.45, "LDA": 4.4, "PBE0": 4.45, "ωB97M-V": 4.46, "Hartree–Fock": 4.53, "MP2": 4.44, "CCSD(T)": 4.46, "ZBL": 4.7, "Kr–C": 4.52, "Molière": 5.06}, "formulas'_errors_in_%_of_r²SCAN's_area": {"ZBL": 5.7, "Kr–C": 1.6, "Molière": 13.8}, "nuclear_stopping": {"As on Kr": {"energy_in_the_laboratory_eV": 189, "eV_Å²": {"r²SCAN": 420.0, "ZBL": 444.0}}, "Kr on As": {"energy_in_the_laboratory_eV": 212, "eV_Å²": {"r²SCAN": 470.0, "ZBL": 497.0}}}}, {"energy_eV": 300, "area_Å²": {"r²SCAN": 2.66, "LDA": 2.64, "PBE0": 2.66, "ωB97M-V": 2.67, "Hartree–Fock": 2.68, "MP2": 2.66, "CCSD(T)": 2.66, "ZBL": 2.83, "Kr–C": 2.76, "Molière": 3.21}, "formulas'_errors_in_%_of_r²SCAN's_area": {"ZBL": 6.2, "Kr–C": 3.9, "Molière": 20.6}, "nuclear_stopping": {"As on Kr": {"energy_in_the_laboratory_eV": 568, "eV_Å²": {"r²SCAN": 753.0, "ZBL": 800.0}}, "Kr on As": {"energy_in_the_laboratory_eV": 636, "eV_Å²": {"r²SCAN": 842.0, "ZBL": 895.0}}}}, {"energy_eV": 1000, "area_Å²": {"r²SCAN": 1.43, "LDA": 1.43, "PBE0": 1.43, "ωB97M-V": 1.43, "Hartree–Fock": 1.43, "MP2": 1.43, "CCSD(T)": 1.43, "ZBL": 1.49, "Kr–C": 1.47, "Molière": 1.74}, "formulas'_errors_in_%_of_r²SCAN's_area": {"ZBL": 4.2, "Kr–C": 2.5, "Molière": 21.7}, "nuclear_stopping": {"As on Kr": {"energy_in_the_laboratory_eV": 1894, "eV_Å²": {"r²SCAN": 1350.0, "ZBL": 1410.0}}, "Kr on As": {"energy_in_the_laboratory_eV": 2118, "eV_Å²": {"r²SCAN": 1510.0, "ZBL": 1570.0}}}}, {"energy_eV": 3000, "area_Å²": {"r²SCAN": 0.749, "LDA": 0.747, "PBE0": 0.749, "ωB97M-V": 0.75, "Hartree–Fock": 0.751, "ZBL": 0.758, "Kr–C": 0.75, "Molière": 0.869}, "formulas'_errors_in_%_of_r²SCAN's_area": {"ZBL": 1.2, "Kr–C": 0.1, "Molière": 16.0}, "nuclear_stopping": {"As on Kr": {"energy_in_the_laboratory_eV": 5682, "eV_Å²": {"r²SCAN": 2120.0, "ZBL": 2150.0}}, "Kr on As": {"energy_in_the_laboratory_eV": 6355, "eV_Å²": {"r²SCAN": 2370.0, "ZBL": 2400.0}}}}]}, "electronic_states": {"about": "In r²SCAN. The screening is the energy as a share of the bare nuclei's repulsion. The spin is the excess of electrons with one spin over those with the other, or 2S. Where S² is well over S(S + 1), the determinant mixes several spin states, and its spin needn't be the true ground state's. Other methods' spins are given where their lowest configuration's differs. A dipole is positive if the second atom's end is. The next configuration's energy is over the lowest's, and is given only where one that was run lies within 1 eV. It has to differ in its numbers of σ, π, δ or φ electrons, or of doubly filled orbitals.", "values": [{"distance_Å": 0.3, "screening": 0.135, "electrons": "28 σ, 29 π, 12 δ", "spin": 1, "S²": 0.75, "highest_filled_level_eV": -2.7, "dipole_D": 1.72, "next_configuration_eV": 0.73, "starts_tried": 6}, {"distance_Å": 0.35, "screening": 0.106, "electrons": "28 σ, 29 π, 12 δ", "spin": 1, "S²": 0.75, "highest_filled_level_eV": -3.07, "dipole_D": 1.68, "starts_tried": 6}, {"distance_Å": 0.4, "screening": 0.0846, "electrons": "28 σ, 29 π, 12 δ", "spin": 1, "S²": 0.75, "highest_filled_level_eV": -2.23, "dipole_D": -0.6, "next_configuration_eV": 0.34, "starts_tried": 7}, {"distance_Å": 0.45, "screening": 0.0678, "electrons": "28 σ, 29 π, 12 δ", "spin": 1, "S²": 0.75, "highest_filled_level_eV": -2.29, "dipole_D": 1.3, "starts_tried": 16}, {"distance_Å": 0.5, "screening": 0.0553, "electrons": "28 σ, 30 π, 11 δ", "spin": 3, "S²": 3.76, "highest_filled_level_eV": -3.97, "dipole_D": 1.37, "spin_in_other_methods": {"LDA": 1, "ωB97M-V": 1}, "next_configuration_eV": 0.4, "starts_tried": 21}, {"distance_Å": 0.6, "screening": 0.0378, "electrons": "30 σ, 30 π, 9 δ", "spin": 3, "S²": 3.76, "highest_filled_level_eV": -3.74, "dipole_D": 2.22, "next_configuration_eV": 0.59, "starts_tried": 18}, {"distance_Å": 0.7, "screening": 0.0246, "electrons": "30 σ, 31 π, 8 δ", "spin": 1, "S²": 0.77, "highest_filled_level_eV": -2.69, "dipole_D": 2.36, "spin_in_other_methods": {"Hartree–Fock": 3}, "next_configuration_eV": 0.0, "starts_tried": 19}, {"distance_Å": 0.8, "screening": 0.0167, "electrons": "30 σ, 31 π, 8 δ", "spin": 1, "S²": 0.76, "highest_filled_level_eV": -2.75, "dipole_D": 2.62, "next_configuration_eV": 0.74, "starts_tried": 15}, {"distance_Å": 0.9, "screening": 0.0119, "electrons": "30 σ, 31 π, 8 δ", "spin": 1, "S²": 0.76, "highest_filled_level_eV": -2.84, "dipole_D": 2.85, "starts_tried": 14}, {"distance_Å": 1.0, "screening": 0.0087, "electrons": "30 σ, 31 π, 8 δ", "spin": 1, "S²": 0.76, "highest_filled_level_eV": -2.93, "dipole_D": 3.07, "starts_tried": 14}, {"distance_Å": 1.1, "screening": 0.00645, "electrons": "30 σ, 31 π, 8 δ", "spin": 1, "S²": 0.76, "highest_filled_level_eV": -3.03, "dipole_D": 3.27, "starts_tried": 14}, {"distance_Å": 1.2, "screening": 0.00478, "electrons": "30 σ, 31 π, 8 δ", "spin": 1, "S²": 0.76, "highest_filled_level_eV": -3.12, "dipole_D": 3.46, "starts_tried": 13}, {"distance_Å": 1.3, "screening": 0.00352, "electrons": "30 σ, 31 π, 8 δ", "spin": 1, "S²": 0.76, "highest_filled_level_eV": -3.22, "dipole_D": 3.63, "starts_tried": 10}, {"distance_Å": 1.4, "screening": 0.00258, "electrons": "30 σ, 31 π, 8 δ", "spin": 1, "S²": 0.76, "highest_filled_level_eV": -3.33, "dipole_D": 3.76, "starts_tried": 8}, {"distance_Å": 1.5, "screening": 0.00189, "electrons": "30 σ, 31 π, 8 δ", "spin": 1, "S²": 0.76, "highest_filled_level_eV": -3.43, "dipole_D": 3.84, "starts_tried": 8}, {"distance_Å": 1.6, "screening": 0.00139, "electrons": "30 σ, 31 π, 8 δ", "spin": 1, "S²": 0.76, "highest_filled_level_eV": -3.53, "dipole_D": 3.87, "starts_tried": 8}, {"distance_Å": 1.8, "screening": 0.000762, "electrons": "30 σ, 31 π, 8 δ", "spin": 1, "S²": 0.76, "highest_filled_level_eV": -3.71, "dipole_D": 3.76, "starts_tried": 8}, {"distance_Å": 2.0, "screening": 0.000451, "electrons": "30 σ, 31 π, 8 δ", "spin": 1, "S²": 0.76, "highest_filled_level_eV": -3.86, "dipole_D": 3.47, "starts_tried": 9}, {"distance_Å": 2.2, "screening": 0.000307, "electrons": "30 σ, 31 π, 8 δ", "spin": 1, "S²": 0.76, "highest_filled_level_eV": -4.0, "dipole_D": 3.09, "next_configuration_eV": 0.86, "starts_tried": 9}, {"distance_Å": 2.4, "screening": 0.000254, "electrons": "30 σ, 31 π, 8 δ", "spin": 1, "S²": 0.76, "highest_filled_level_eV": -4.13, "dipole_D": 2.66, "spin_in_other_methods": {"Hartree–Fock": 3, "MP2": 3}, "next_configuration_eV": 0.01, "starts_tried": 9}, {"distance_Å": 2.6, "screening": 0.000154, "electrons": "31 σ, 30 π, 8 δ", "spin": 3, "S²": 3.75, "highest_filled_level_eV": -4.68, "dipole_D": 1.48, "next_configuration_eV": 0.62, "starts_tried": 10}, {"distance_Å": 2.8, "screening": 9.05e-05, "electrons": "31 σ, 30 π, 8 δ", "spin": 3, "S²": 3.75, "highest_filled_level_eV": -5.21, "dipole_D": 1.05, "starts_tried": 11}, {"distance_Å": 3.0, "screening": 5.15e-05, "electrons": "31 σ, 30 π, 8 δ", "spin": 3, "S²": 3.75, "highest_filled_level_eV": -5.59, "dipole_D": 0.72, "starts_tried": 11}, {"distance_Å": 3.25, "screening": 2.37e-05, "electrons": "31 σ, 30 π, 8 δ", "spin": 3, "S²": 3.75, "highest_filled_level_eV": -5.91, "dipole_D": 0.42, "starts_tried": 11}, {"distance_Å": 3.5, "screening": 9.47e-06, "electrons": "31 σ, 30 π, 8 δ", "spin": 3, "S²": 3.75, "highest_filled_level_eV": -6.1, "dipole_D": 0.24, "starts_tried": 11}, {"distance_Å": 3.75, "screening": 2.63e-06, "electrons": "31 σ, 30 π, 8 δ", "spin": 3, "S²": 3.75, "highest_filled_level_eV": -6.2, "dipole_D": 0.13, "starts_tried": 11}]}, "convergence_with_the_basis": [{"distance_Å": 0.45, "r²SCAN_eV": {"double_zeta": 2602.9, "triple_zeta": 2578.5, "quadruple_zeta": 2576.4}, "triple_over_quadruple_in_%": 0.1}, {"distance_Å": 0.8, "r²SCAN_eV": {"double_zeta": 359.0, "triple_zeta": 357.2, "quadruple_zeta": 356.4}, "triple_over_quadruple_in_%": 0.2}, {"distance_Å": 1.4, "r²SCAN_eV": {"double_zeta": 31.67, "triple_zeta": 31.55, "quadruple_zeta": 31.45}, "triple_over_quadruple_in_%": 0.3}, {"distance_Å": 2.2, "r²SCAN_eV": {"double_zeta": 2.394, "triple_zeta": 2.39, "quadruple_zeta": 2.365}, "triple_over_quadruple_in_%": 1.0}], "against_VASP": {"about": "How close VASP's PAW files can come. These are other runs than those above: r²SCAN without spin and with Fermi smearing of 0.3 eV, for the pair and its atoms, so that both codes treat spin and occupations alike. The values are free energies. VASP had its PBE-made files, a cubic box of 11 Å and the stated cutoff. Its error is against PySCF with all electrons, and includes those of its frozen cores, its overlapping spheres, its cutoff and its box, and that of PySCF's basis. The box's reached 3.5% in tests with Cs, at 3 eV. VASP's error is given as a percentage only where the all-electron repulsion is over 3 eV. A null is a run that didn't converge or finish, as VASP's may not where its spheres overlap far.", "values": [{"distance_Å": 0.9, "all_electrons_eV": 224.4, "VASP_eV": {"As and Kr at 400 eV": 205.4, "As_d and Kr at 400 eV": 278.7, "As_sv_GW and Kr_GW at 900 eV": 180.9}, "error_in_%": {"As and Kr at 400 eV": -8.5, "As_d and Kr at 400 eV": 24.2, "As_sv_GW and Kr_GW at 900 eV": -19.4}}, {"distance_Å": 1.0, "all_electrons_eV": 147.5, "VASP_eV": {"As and Kr at 400 eV": 146.1, "As_d and Kr at 400 eV": 185.3, "As_sv_GW and Kr_GW at 900 eV": 120.6}, "error_in_%": {"As and Kr at 400 eV": -1.0, "As_d and Kr at 400 eV": 25.6, "As_sv_GW and Kr_GW at 900 eV": -18.2}}, {"distance_Å": 1.1, "all_electrons_eV": 98.93, "VASP_eV": {"As and Kr at 400 eV": 101.5, "As_d and Kr at 400 eV": 121.7, "As_sv_GW and Kr_GW at 900 eV": 85.87}, "error_in_%": {"As and Kr at 400 eV": 2.6, "As_d and Kr at 400 eV": 23.0, "As_sv_GW and Kr_GW at 900 eV": -13.2}}, {"distance_Å": 1.2, "all_electrons_eV": 66.74, "VASP_eV": {"As and Kr at 400 eV": 69.35, "As_d and Kr at 400 eV": 79.0, "As_sv_GW and Kr_GW at 900 eV": 62.81}, "error_in_%": {"As and Kr at 400 eV": 3.9, "As_d and Kr at 400 eV": 18.4, "As_sv_GW and Kr_GW at 900 eV": -5.9}}, {"distance_Å": 1.3, "all_electrons_eV": 44.97, "VASP_eV": {"As and Kr at 400 eV": 46.84, "As_d and Kr at 400 eV": 50.84, "As_sv_GW and Kr_GW at 900 eV": 45.42}, "error_in_%": {"As and Kr at 400 eV": 4.2, "As_d and Kr at 400 eV": 13.1, "As_sv_GW and Kr_GW at 900 eV": 1.0}}, {"distance_Å": 1.4, "all_electrons_eV": 30.2, "VASP_eV": {"As and Kr at 400 eV": 31.43, "As_d and Kr at 400 eV": 32.67, "As_sv_GW and Kr_GW at 900 eV": 31.78}, "error_in_%": {"As and Kr at 400 eV": 4.1, "As_d and Kr at 400 eV": 8.2, "As_sv_GW and Kr_GW at 900 eV": 5.2}}, {"distance_Å": 1.5, "all_electrons_eV": 20.21, "VASP_eV": {"As and Kr at 400 eV": 21.01, "As_d and Kr at 400 eV": 21.1, "As_sv_GW and Kr_GW at 900 eV": 21.44}, "error_in_%": {"As and Kr at 400 eV": 4.0, "As_d and Kr at 400 eV": 4.4, "As_sv_GW and Kr_GW at 900 eV": 6.1}}, {"distance_Å": 1.6, "all_electrons_eV": 13.48, "VASP_eV": {"As and Kr at 400 eV": 14.0, "As_d and Kr at 400 eV": 13.77, "As_sv_GW and Kr_GW at 900 eV": 14.09}, "error_in_%": {"As and Kr at 400 eV": 3.8, "As_d and Kr at 400 eV": 2.1, "As_sv_GW and Kr_GW at 900 eV": 4.5}}, {"distance_Å": 1.8, "all_electrons_eV": 5.937, "VASP_eV": {"As and Kr at 400 eV": 6.126, "As_d and Kr at 400 eV": 5.998, "As_sv_GW and Kr_GW at 900 eV": 5.983}, "error_in_%": {"As and Kr at 400 eV": 3.2, "As_d and Kr at 400 eV": 1.0, "As_sv_GW and Kr_GW at 900 eV": 0.8}}, {"distance_Å": 2.0, "all_electrons_eV": 2.58, "VASP_eV": {"As and Kr at 400 eV": 2.644, "As_d and Kr at 400 eV": 2.616, "As_sv_GW and Kr_GW at 900 eV": 2.584}}, {"distance_Å": 2.2, "all_electrons_eV": 1.137, "VASP_eV": {"As and Kr at 400 eV": 1.165, "As_d and Kr at 400 eV": 1.154, "As_sv_GW and Kr_GW at 900 eV": 1.136}}]}, "run_times": ["a free atom's levels in PySCF, in r²SCAN and then Hartree–Fock, to choose its frozen core, 2 runs (1 atoms): 3 s each on 16 vCPUs (Intel Xeon).", "all-electron runs of a free atom in PySCF: a search of its configurations in r²SCAN, and then LDA, PBE0, ωB97M-V, Hartree–Fock, MP2 and CCSD(T), 2 runs (1 atoms): 10 to 27 s each on 16 vCPUs (AMD EPYC, Intel Xeon).", "all-electron runs of the pair at each distance in PySCF: a search of its configurations in r²SCAN, and then LDA, PBE0, ωB97M-V, Hartree–Fock, MP2 and CCSD(T) (2 atoms): 2,178 s on 32 vCPUs (AMD EPYC).", "a search of the pair's configurations, in all-electron Hartree–Fock in PySCF (2 atoms): 515 s on 16 vCPUs (AMD EPYC).", "all-electron r²SCAN single points without spin in PySCF, of the pair and its atoms (2 atoms): 67 s on 16 vCPUs (AMD EPYC)."]}